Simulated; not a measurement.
{"formula": "C7H7N3", "space_group": "Pca2_1", "property": "band gap", "method": {"name": "HSE06, without phonons or spin–orbit coupling, but for the values that name the coupling", "program": "dft", "known_error": ""}, "values": {"band_gap_eV": 3.26, "gap_type": "direct", "valence_top_at": "Γ", "conduction_bottom_at": "Γ", "least_direct_gap_eV": 3.26, "band_gap_with_spin_orbit_eV": 3.26}, "structure": {"cell": {"a": 17.129, "b": 4.69, "c": 7.909}, "sites": [["C", "4a", 0.068, 0.1181, 0], ["C", "4a", 0.0846, 0.339, 0.1178], ["C", "4a", 0.1295, -0.0052, 0.9088], ["C", "4a", 0.161, 0.4303, 0.1365], ["C", "4a", 0.2056, 0.0858, 0.9287], ["C", "4a", 0.2016, 0.4128, 0.5594], ["C", "4a", 0.2218, 0.3073, 0.0422], ["H", "4a", 0.0153, 0.148, 0.403], ["H", "4a", 0.0272, 0.5199, 0.6563], ["H", "4a", 0.0392, 0.6254, 0.2846], ["H", "4a", 0.0485, 0.9228, 0.5589], ["H", "4a", 0.1169, 0.8208, 0.8229], ["H", "4a", 0.1734, 0.6033, 0.2231], ["H", "4a", 0.2524, -0.0111, 0.8569], ["N", "4a", 0.0075, 0.9649, 0.4707], ["N", "4a", 0.0245, 0.4491, 0.217], ["N", "4a", 0.1388, 0.5035, 0.5711]], "relaxed_in": "r²SCAN+rVV10", "starting_structure": "a measured one from the Crystallography Open Database"}, "ground_state": {"method": "r²SCAN+rVV10", "program": "dft", "energy_above_hull_meV_per_atom": 174, "band_gap_eV": 2.57, "magnetic_order": "none"}, "notes_on_the_results": {"notes": ["Spin–orbit coupling doesn't change the gap in r²SCAN on this structure, and so is taken not to change HSE06's.", "The remaining notes are on the crystal's structure and ground state.", "Its volume ends 6% smaller and its cell's c ends 8% shorter than in the measured structure from which it began. The calculation leaves out thermal and zero-point expansion."]}, "run_times": {"this_property": ["HSE06 single point with band energies (68 atoms, 18 k-points, bands at 6 k-points): 56 s on 32 vCPUs (Intel Xeon).", "r²SCAN single point, 2 runs (68 atoms): 14 s (64 k-points) and 19 s (18 k-points) on 16 vCPUs.", "r²SCAN single point with band energies, 2 runs (68 atoms, 18 k-points): 9 s (bands at 4 k-points) and 36 s (bands at 45 k-points) on 16 vCPUs.", "r²SCAN+SOC single point with band energies (68 atoms, 18 k-points, with a search for the band edges over many further k-points): 5.1 min on 16 vCPUs (Intel Xeon).", "Together these used 2.2 vCPU-hours.", "Of these, the runs added for a study of the band edges with spin–orbit coupling (methods run: r²SCAN, r²SCAN+SOC) used 1.7 vCPU-hours.", "A calculation may also rest on runs that weren't added for it."]}}